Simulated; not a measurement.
{"formula": "C10H4Cl4N2O2", "space_group": "C2/c", "property": "effective masses", "method": {"name": "r²SCAN+rVV10 without spin–orbit coupling or phonons, as the bare bands' conductivity masses, averaged over each edge's carriers at 300 K", "program": "The DFT code and BoltzTraP2 26.3.1"}, "notes": ["A carrier's mass is the harmonic mean over directions.", "The distance to the next band is the least at one k-point, among the states within 0.1 eV of the edge.", "Values are capped at 50 mₑ. A heavier mass is only rough, and the interpolation's noise can make it far too light.", "Coordinates of k are in the reciprocal axes of the conventional cell.", "The remaining notes are on the crystal's structure and ground state.", "In a crystal of molecules, the gap in r²SCAN+rVV10 was typically 35 to 45% narrower than by G₀W₀ in our tests."], "structure": {"cell": {"a": 17.61, "b": 4.193, "c": 17.378, "beta": 116.38}, "sites": [["C", "8f", 0.0204, 0.1521, 0.4356], ["C", "8f", 0.0562, 0.1872, 0.0614], ["C", "8f", 0.0777, 0.0431, 0.0005], ["C", "8f", 0.1826, 0.3224, 0.0838], ["C", "8f", 0.2358, 0.0122, 0.8714], ["H", "8f", 0.2037, 0.0078, 0.9123], ["H", "8f", 0.2435, 0.2258, 0.3511], ["O", "8f", 0.1236, 0.3666, 0.1141], ["N", "8f", 0.159, 0.1348, 0.0179], ["Cl", "8f", 0.0429, 0.3282, 0.3596], ["Cl", "8f", 0.1683, 0.2233, 0.7741]], "relaxed_in": "r²SCAN+rVV10", "starting_structure": "a measured one from the Crystallography Open Database"}, "values": {"electron_mass_mₑ": 4.9, "electron_masses_by_direction_mₑ": {"along b": 2.4, "at 6° from the normal to the bc plane": 8.4, "at 6° from c": 12}, "electron_density_of_states_mass_mₑ": 6.5, "effective_density_of_conduction_states_at_300_K_per_cm3": 4.2e+20, "conduction_bottom_at": "near k = (0.67, 0, −0.33)", "distance_to_the_next_conduction_band_eV": 0.0, "hole_mass_mₑ": 3.9, "hole_masses_by_direction_mₑ": {"along c": 1.4, "along b": 14, "normal to the bc plane": "over 50"}, "hole_density_of_states_mass_mₑ": 7.4, "effective_density_of_valence_states_at_300_K_per_cm3": 5.1e+20, "valence_top_at": "zone-boundary point k = (0.5, 0.5, 0)", "distance_to_the_next_valence_band_eV": 0.0}, "ground_state": {"method": "r²SCAN+rVV10", "program": "dft", "energy_above_hull_meV_per_atom": 247, "magnetic_order": "none"}, "notes_on_the_results": {"notes": ["Holes, whose edge lies at the zone-boundary point k = (0.5, 0.5, 0): 1.45 mₑ along c, 13.9 along b and 140 normal to the bc plane, with a harmonic mean of 3.91. Their density-of-states mass, with all bands and valleys, is 7.41 mₑ. At the edge's own wavevector, the next band lies 0.18 eV lower. Among the states within 0.1 eV of the edge, that vertical distance falls to zero."], "on_the_method": {"known_error": "We have no test on crystals of molecules or on bands as narrow as its electrons' and holes', whose masses depend strongly on the functional, and whose real carriers often hop as small polarons."}}, "run_times": {"this_property": ["r²SCAN+rVV10 single point with band energies, 6 runs (44 atoms, 24 k-points): from 7 s (bands at 1 k-point) to 51 s (bands at 320 k-points) on 16 vCPUs, summing to 3.1 min.", "BoltzTraP2, band interpolation and Boltzmann transport (44 atoms, 6 bands, 504 irreducible k-points): 5 s on 4 vCPUs (AMD EPYC).", "Together these used 49 vCPU-minutes."]}}